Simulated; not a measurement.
{"formula": "Sc2O3", "space_group": "Ia-3", "property": "a calculation that gave no result", "of": {"calculation": "a search for hops in a learned potential", "settings": {"ion": "Sc", "by": "interstitial"}}, "method": {"name": "a search for hops in a learned potential, for the crystal as relaxed in r²SCAN", "program": "UPET 0.3.1, and our DFT code"}, "notes": ["The remaining notes are on the crystal's structure and ground state.", "The gap in r²SCAN is typically 20 to 30% too narrow, by our tests."], "caution": "The crystal's structure or ground state is in some doubt; see the notes after the results.", "structure": {"cell": {"a": 9.836}, "sites": [["Sc", "8a", 0, 0, 0], ["Sc", "24d", 0.2859, 0, 0.25], ["O", "48e", 0.0955, 0.1415, 0.6312]], "relaxed_in": "r²SCAN", "starting_structure": "a measured one from the Crystallography Open Database"}, "ground_state": {"method": "r²SCAN", "program": "our DFT code", "energy_above_hull_meV_per_atom": 0, "magnetic_order": "none"}, "notes_on_the_results": {"notes": ["No barrier is given for interstitial Sc, since the search in the learned potential failed to reach the saddle of a hop that may decide the barrier, and a second search, in PET-OMat, gave no sound path either. So DFT had no sound path to calculate. The search ran in the learned potential PET-MAD, in a supercell of 80 atoms that repeats every 9.8 Å, with the crystal's lattice held. The interstitial and its saddles were then relaxed again in a cell of 320 atoms (17.0 Å), whose energies are given. The potential has no notion of charge. The interstitial can rest in several forms. Form A is at (0.12, 0.12, 0.12), with 6 O at 2.08 to 2.16 Å and 4 Sc at 2.65 Å. Form B, which is 0.55 eV higher, is at (0.25, 0.25, 0.25), with 6 O at 2.10 Å and 6 Sc at 2.72 Å. Form C, which is 0.27 eV higher, is a pair of Sc atoms 3.13 Å apart that share one Sc1 site. Energies are counted from the interstitial's lowest form. The interstitial's lowest hops are one from form A to form C, of 1.56 Å along ⟨111⟩, with its saddle at 0.35 eV (0.60 in the smaller cell); one from form A to form C, in which 2 atoms move together, by 3.53 and 1.56 Å, at 1.61 eV (2.08 in the smaller cell); one from form C to form C, in which 3 atoms move together, by 3.60, 1.56 and 1.56 Å, at 1.62 eV (2.08 in the smaller cell); one from form A to form C, in which 3 atoms move together, by 3.50, 2.36 and 1.57 Å, at 1.64 eV (2.07 in the smaller cell); one from form A to form A, in which 2 atoms move together, by 3.74 and 2.37 Å, at 1.65 eV (2.07 in the smaller cell). Of 30 candidate hops, 26 were followed to a saddle, and 17 of those proved to be several hops in a row. As the potential relaxes them, without DFT, the hops that it followed to a saddle cross the crystal in all three directions at 1.61 eV, which is at best an upper limit. That figure doesn't count as a value. Halfway along, and roughly relaxed by the potential in the smaller cell, one hop whose saddle wasn't reached lies at 0.94 eV. The search broke down there, so that is no result. Its band had its highest image at 10.50 eV when given up, which is no result either. The search was then repeated with PET-OMat as the potential. As the potential relaxes them, without DFT, the hops that it followed to a saddle cross the crystal in all three directions at 1.66 eV, which is at best an upper limit. That figure doesn't count as a value. Halfway along, and roughly relaxed by the potential in the smaller cell, one hop whose saddle wasn't reached lies at 0.82 eV. The search broke down there, so that is no result. Its band had its highest image at 31.73 eV when given up, which is no result either. Every barrier, place, length and energy here, but the perfect crystal's, comes from structures that the learned potential relaxed and DFT didn't. Fixed settings of the search for hops, unless a run says otherwise: BFGS relaxes the defect's forms to 0.015 eV/Å or for 150 steps, whichever comes first. A band starts with 5 to 9 images between its ends, and has springs of 1 eV/Å² and the improved tangent. FIRE moves it to 0.3 eV/Å or for 25 steps, and then, with its top image climbing and looser limits for the others, to 0.04 eV/Å or for 80 steps. A band that passes a resting place is split there. A top image that hasn't settled is then moved on its own, by BFGS. A hop is given up if its ends relax to other places, if over 0.12 eV/Å is left on its top image, or if an atom jumps over 2.2 Å between images. In a larger cell BFGS relaxes each form and saddle to 0.01 eV/Å or for 110 steps, with a saddle kept from moving along its band. Any band still running 120 minutes into the search is stopped, and so is any relaxation at 180 minutes. Within one search, any second potential only recalculates the energies, with no atom moved, and its figures aren't given here.", "In hindsight, the atoms don't move in step in the hops whose moves are 3.60, 1.56 and 1.56 Å; and 3.50, 2.36 and 1.57 Å; and 3.74 and 2.37 Å, though they're said to move together. At the top of each path, at least one of them has under a third of the fastest one's pace, for the length of its move.", "The remaining notes are on the crystal's structure and ground state.", "Only estimates put some other structures of this formula higher, so one may still be lower. They rest partly on a stored DFT result in ABINIT's r²SCAN, shifted by a fit to the scale of our DFT code's r²SCAN, and partly on a structure that a learned potential relaxed, and DFT didn't."]}, "run_times": {"this_calculation": ["The learned potential PET-MAD, relaxations and nudged elastic bands for an interstitial's hops (81 atoms, at least 26 paths, minima and saddles relaxed again with 321 atoms): 2.1 h on 16 vCPUs (AMD EPYC).", "The learned potential PET-OMat, relaxations and nudged elastic bands for an interstitial's hops (81 atoms, at least 15 paths, minima and saddles relaxed again with 321 atoms): 60 min on 16 vCPUs (AMD EPYC).", "Together these used 50 vCPU-hours."]}}